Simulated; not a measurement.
{"material": "amorphous SiO₂/largely crystalline HfO₂ with an oxide layer of 75% Al and 25% Ca", "family": "dipole layers between amorphous silica and largely crystalline hafnia", "design": {"dopant": "Ca", "codopant": "Al", "share": 75}, "added_cations_1e14_per_cm2": {"Al": 5.44, "Ca": 1.81}, "method": "Learned potentials made this structure. NEP89 quenched the two films, and PET-MAD relaxed them, and then, with every mass set to 25 u, melted the middle of the stack at 5000 K, held it at 3200 K for 4.5 ps, cooled it to 1400 K in 9 ps and then to 100 K, and relaxed it. r²SCAN at 500 eV (PAW, Γ point, dipole correction) then relaxed it for up to 12 steps, towards 0.12 eV/Å. Atoms tagged 0 stayed where the potentials put them, and those tagged 2 moved as one body. The undoped stacks' and crystalline oxides' values were calculated beforehand in the DFT code, with the same PAW files. A threshold shift is the vacuum step of a blank, which is the same stack with a layer of HfO₂, less this stack's.", "check_against_measurements": "This method missed its check: for six elements, differences between mean shifts were 0.32 V off, where 0.25 was allowed and predicting no change gives 0.44. That supports a large change's direction, and not its size. The other quantities are unchecked. Measured with Al alone, in other stacks: +40 mV for each 10¹⁴/cm² (Suarez-Segovia et al., IEEE Electron Device Letters), and +0.12 V for 0.56 nm of its oxide (Zheng et al., IEEE Transactions on Electron Devices, 2022). No measured shift was compared for Ca.", "limits": "There is no silicon channel, gate metal or fixed charge, and the layer was put at the interface by hand. The potentials have no explicit long-range electrostatics. PET-MAD's energies favour large dipoles more than r²SCAN's do, so it probably exaggerates differences between layers. The slab's free faces can set its gap. The melt's height is fixed by an assumed volume for each oxide, which the added thickness mostly repeats.", "note": "This is one small glass. Its step scatters from glass to glass by 0.6 to 1.2 V, depending on the layer, so only the mean of many is a prediction. A state's shares are as the DFT code divides it among the atoms, and another division would give other shares.", "zero_of_the_shifts": "The blank only adds HfO₂ to HfO₂, which should shift nothing, yet its vacuum step lies 0.26 ± 0.05 V from that of the stack with no layer, for an unknown cause. So the zero of these shifts is unsure by about that much, and those from the blank were mostly more negative than the measured ones. This layer's mean shift is negative from the blank and positive from the stack with no layer, so the calculation doesn't show which way it moves a threshold.", "threshold_shift_of_all_cells_V": {"mean": -0.211, "standard_error": 0.076, "cells": 126, "mean_from_the_stack_with_no_layer": 0.06}, "left_out_of_the_mean_because": "the gap was under 0.2 eV", "r2SCAN": {"vacuum_step_hafnia_less_silica_eV": -2.956, "slab_gap_eV": 0.061, "highest_filled_state_shares": {"O": 0.95, "Si": 0.05, "Hf": 0.0, "Ca": 0.0, "Al": 0.0}, "lowest_empty_state_shares": {"O": 0.46, "Si": 0.0, "Hf": 0.53, "Ca": 0.0, "Al": 0.0}, "threshold_shift_V": 1.436, "largest_force_left_eV_per_angstrom": 0.081, "dopants": {"Al": {"effective_coordination_number": 4.22, "oxygen_bond_angstrom": 1.793, "share_of_its_oxygens_on_Si": 0.23, "share_of_its_oxygens_on_Hf": 0.73}, "Ca": {"effective_coordination_number": 5.22, "oxygen_bond_angstrom": 2.451, "share_of_its_oxygens_on_Si": 0.5, "share_of_its_oxygens_on_Hf": 0.25}}, "Si_O_Si_bridges": 44, "oxygens_on_one_Si": 8, "O_O_bonds": 0}, "structure_from_the_learned_potentials": {"cell_angstrom": [10.5, 10.5, 29.0], "elements": "O Si O Si O O O Si O O Si Si O O Si Si O Si O Si O O O O O O Si O O Si Si O Si O O O O O O O O O Si O Si Si Si Si O O O O O O O O Si Si O O O O Si Si O O Si O O O O Si O O Hf O Hf O O O O O O O Hf Hf O Hf O O O O O O O O O O O Hf O Hf O O O Hf Hf O Hf O Hf O O O O Hf O O O O O Hf Hf Hf O Hf O Hf O O O O O Hf Hf O Hf Hf Hf O Hf O Hf O O O O Ca O O O O Al O Al Al Ca Al O O Al O Al", "tags": "1001101011100111000101100011100111001000000110010111100010001011001111101211211111111112221221112222222121112221222121212221111122212112222111221111111111111111111", "positions_angstrom": [[8.414, 9.805, 13.281], [8.084, 5.656, 6.804], [2.458, 1.23, 8.0], [0.318, 1.552, 12.379], [4.044, 6.258, 10.207], [4.621, 7.228, 5.709], [2.362, 2.937, 10.08], [8.967, 0.831, 7.388], [3.502, 7.026, 12.821], [6.892, 8.751, 11.348], [2.74, 3.239, 11.614], [7.81, 8.662, 7.005], [7.625, 8.585, 8.638], [8.389, 6.894, 10.642], [3.023, 6.274, 11.472], [7.96, 8.429, 10.192], [8.011, 5.58, 8.432], [2.859, 3.557, 5.971], [8.404, 7.239, 6.477], [7.356, 5.79, 13.9], [5.014, 1.647, 7.446], [7.734, 7.371, 13.548], [9.579, 2.6, 12.203], [6.356, 9.006, 6.373], [0.539, 3.223, 8.168], [4.599, 8.04, 8.172], [5.717, 2.34, 11.354], [9.137, 4.452, 10.525], [3.641, 8.545, 14.922], [5.016, 5.669, 6.123], [3.93, 6.607, 8.598], [9.303, 9.235, 10.598], [1.236, 7.394, 9.396], [2.465, 4.816, 11.896], [9.648, 1.973, 6.439], [4.716, 5.544, 7.7], [0.494, 0.57, 11.08], [10.43, 6.488, 9.156], [6.643, 5.344, 6.039], [5.637, 10.237, 8.962], [2.336, 6.854, 8.356], [2.965, 3.714, 7.582], [6.07, 1.26, 8.593], [7.012, 3.178, 11.893], [4.765, 10.454, 12.94], [10.417, 3.417, 6.649], [4.815, 8.59, 6.643], [9.246, 10.492, 14.511], [9.85, 0.458, 8.682], [5.786, 5.65, 13.707], [8.232, 0.862, 15.443], [1.719, 2.361, 12.513], [1.658, 7.092, 10.974], [3.967, 4.629, 5.376], [7.546, 1.38, 7.946], [0.984, 8.976, 9.248], [7.187, 8.815, 12.939], [3.644, 0.997, 6.858], [3.87, 9.921, 6.428], [9.304, 4.615, 6.419], [4.319, 3.014, 11.845], [1.226, 3.705, 5.667], [9.032, 5.796, 9.633], [8.511, 3.748, 11.863], [8.76, 9.914, 6.6], [3.258, 1.998, 5.611], [10.467, 10.105, 9.883], [5.701, 0.84, 11.95], [5.904, 2.385, 9.766], [8.454, 4.987, 12.955], [10.468, 0.783, 13.774], [2.073, 2.758, 8.534], [4.808, 0.447, 19.116], [3.272, 9.139, 21.803], [6.56, 4.225, 16.936], [1.662, 3.32, 19.955], [1.519, 8.025, 22.088], [1.564, 7.586, 19.892], [10.3, 9.379, 18.624], [1.089, 7.886, 17.039], [0.216, 5.408, 19.306], [8.724, 2.597, 19.954], [1.74, 0.395, 19.44], [0.431, 4.522, 16.83], [2.058, 5.448, 20.072], [3.321, 1.764, 19.372], [5.736, 10.478, 16.457], [10.27, 0.112, 23.191], [8.518, 4.21, 23.617], [5.017, 4.209, 23.624], [3.334, 2.774, 17.632], [8.521, 1.404, 23.566], [1.522, 9.464, 23.615], [5.325, 7.578, 19.826], [9.055, 6.994, 17.348], [3.062, 5.54, 18.447], [10.269, 9.14, 21.802], [8.518, 9.462, 23.617], [5.019, 6.652, 23.567], [3.271, 5.359, 23.193], [10.266, 1.362, 21.606], [3.272, 0.109, 23.194], [1.516, 6.654, 23.56], [5.467, 7.679, 16.379], [1.515, 1.405, 23.563], [10.172, 7.363, 18.936], [9.957, 0.658, 19.541], [5.732, 2.729, 15.646], [6.77, 0.11, 23.193], [3.272, 3.89, 21.802], [8.518, 2.774, 22.091], [6.404, 5.609, 18.556], [6.766, 3.891, 21.804], [3.271, 1.363, 21.611], [5.02, 9.46, 23.62], [1.941, 9.423, 18.034], [6.764, 6.613, 21.611], [2.64, 3.141, 15.139], [6.767, 9.141, 21.801], [10.39, 1.779, 18.037], [10.269, 6.612, 21.607], [8.518, 8.025, 22.091], [6.768, 5.359, 23.195], [2.406, 4.476, 16.54], [5.023, 2.79, 20.044], [4.413, 6.607, 14.856], [1.078, 8.31, 13.79], [9.98, 3.602, 18.603], [1.522, 4.212, 23.617], [3.271, 6.613, 21.609], [5.023, 1.403, 23.569], [8.545, 4.345, 17.478], [8.521, 6.651, 23.561], [3.819, 1.786, 15.801], [6.508, 1.345, 19.466], [10.27, 3.888, 21.802], [5.019, 8.023, 22.092], [1.521, 2.774, 22.09], [10.27, 5.36, 23.19], [8.039, 0.062, 19.116], [4.679, 6.765, 18.058], [4.273, 0.863, 14.155], [5.018, 2.772, 22.094], [6.768, 1.365, 21.609], [5.804, 9.306, 13.574], [6.887, 2.301, 17.732], [3.696, 8.517, 17.904], [10.133, 6.892, 12.736], [10.099, 6.429, 14.928], [9.751, 9.329, 15.53], [7.687, 5.285, 15.433], [4.789, 5.215, 16.511], [2.737, 8.588, 13.4], [8.386, 7.605, 19.917], [6.737, 1.358, 16.169], [9.395, 5.555, 16.305], [8.137, 9.165, 17.201], [6.865, 6.718, 19.85], [3.456, 9.749, 12.33], [2.937, 0.068, 16.653], [0.402, 7.928, 15.406], [2.632, 5.988, 15.326], [4.416, 9.293, 16.373]]}, "structure_after_r2SCAN": {"cell_angstrom": [10.5, 10.5, 29.0], "elements": "O Si O Si O O O Si O O Si Si O O Si Si O Si O Si O O O O O O Si O O Si Si O Si O O O O O O O O O Si O Si Si Si Si O O O O O O O O Si Si O O O O Si Si O O Si O O O O Si O O Hf O Hf O O O O O O O Hf Hf O Hf O O O O O O O O O O O Hf O Hf O O O Hf Hf O Hf O Hf O O O O Hf O O O O O Hf Hf Hf O Hf O Hf O O O O O Hf Hf O Hf Hf Hf O Hf O Hf O O O O Ca O O O O Al O Al Al Ca Al O O Al O Al", "tags": "1001101011100111000101100011100111001000000110010111100010001011001111101211211111111112221221112222222121112221222121212221111122212112222111221111111111111111111", "positions_angstrom": [[8.428, 10.002, 13.229], [8.084, 5.656, 6.804], [2.458, 1.23, 8.0], [0.396, 1.61, 12.328], [4.066, 6.266, 10.203], [4.621, 7.228, 5.709], [2.378, 3.024, 10.069], [8.967, 0.831, 7.388], [3.559, 7.157, 12.77], [6.914, 8.816, 11.33], [2.818, 3.288, 11.591], [7.81, 8.662, 7.005], [7.625, 8.585, 8.638], [8.379, 6.916, 10.635], [3.062, 6.321, 11.469], [7.965, 8.461, 10.174], [8.011, 5.58, 8.432], [2.859, 3.557, 5.971], [8.404, 7.239, 6.477], [7.482, 5.937, 13.803], [5.014, 1.647, 7.446], [7.896, 7.512, 13.482], [9.658, 2.664, 12.197], [6.356, 9.006, 6.373], [0.539, 3.223, 8.168], [4.599, 8.04, 8.172], [5.808, 2.396, 11.314], [9.184, 4.477, 10.494], [3.704, 8.729, 14.867], [5.016, 5.669, 6.123], [3.93, 6.607, 8.598], [9.334, 9.23, 10.614], [1.236, 7.396, 9.381], [2.572, 4.86, 11.951], [9.648, 1.973, 6.439], [4.716, 5.544, 7.7], [0.527, 0.6, 11.051], [10.43, 6.488, 9.156], [6.643, 5.344, 6.039], [5.637, 10.237, 8.962], [2.336, 6.854, 8.356], [2.965, 3.714, 7.582], [6.07, 1.26, 8.593], [7.082, 3.252, 11.89], [4.874, 10.534, 12.893], [10.417, 3.417, 6.649], [4.815, 8.59, 6.643], [9.316, 10.624, 14.445], [9.85, 0.458, 8.682], [5.909, 5.832, 13.611], [8.372, 1.038, 15.403], [1.806, 2.389, 12.481], [1.672, 7.092, 10.966], [3.967, 4.629, 5.376], [7.546, 1.38, 7.946], [0.984, 8.976, 9.248], [7.272, 8.934, 12.89], [3.644, 0.997, 6.858], [3.87, 9.921, 6.428], [9.304, 4.615, 6.419], [4.39, 3.031, 11.812], [1.226, 3.705, 5.667], [9.023, 5.823, 9.625], [8.583, 3.803, 11.843], [8.76, 9.914, 6.6], [3.258, 1.998, 5.611], [10.477, 10.116, 9.872], [5.857, 0.914, 11.963], [5.964, 2.448, 9.737], [8.558, 5.076, 12.908], [10.576, 0.855, 13.735], [2.073, 2.758, 8.534], [5.007, 0.684, 19.072], [3.478, 9.436, 21.679], [6.714, 4.432, 16.824], [1.873, 3.586, 19.847], [1.726, 8.321, 21.964], [1.767, 7.874, 19.754], [10.468, 9.632, 18.545], [1.206, 8.129, 16.944], [0.406, 5.669, 19.217], [8.91, 2.877, 19.845], [1.932, 0.628, 19.363], [0.617, 4.754, 16.764], [2.249, 5.725, 19.961], [3.516, 1.991, 19.26], [5.892, 10.674, 16.411], [10.476, 0.408, 23.067], [8.725, 4.506, 23.493], [5.224, 4.505, 23.5], [3.547, 3.002, 17.534], [8.728, 1.7, 23.442], [1.728, 9.76, 23.491], [5.532, 7.835, 19.696], [9.19, 7.18, 17.26], [3.241, 5.783, 18.349], [10.475, 9.436, 21.678], [8.725, 9.758, 23.493], [5.225, 6.949, 23.443], [3.477, 5.656, 23.069], [10.473, 1.659, 21.482], [3.478, 0.405, 23.07], [1.723, 6.95, 23.436], [5.636, 7.911, 16.261], [1.722, 1.701, 23.44], [10.345, 7.608, 18.787], [10.159, 0.913, 19.431], [5.87, 2.929, 15.543], [6.976, 0.406, 23.069], [3.478, 4.186, 21.678], [8.724, 3.07, 21.967], [6.6, 5.837, 18.458], [6.972, 4.187, 21.68], [3.478, 1.659, 21.487], [5.226, 9.757, 23.496], [2.116, 9.607, 17.99], [6.97, 6.91, 21.487], [2.79, 3.333, 15.051], [6.973, 9.438, 21.677], [10.604, 2.032, 17.941], [10.476, 6.908, 21.483], [8.724, 8.321, 21.967], [6.974, 5.655, 23.071], [2.592, 4.675, 16.443], [5.217, 3.062, 19.926], [4.555, 6.827, 14.743], [1.153, 8.478, 13.704], [10.181, 3.859, 18.488], [1.729, 4.508, 23.493], [3.477, 6.909, 21.486], [5.229, 1.7, 23.445], [8.714, 4.524, 17.364], [8.727, 6.947, 23.437], [3.965, 1.972, 15.703], [6.708, 1.603, 19.361], [10.477, 4.184, 21.678], [5.226, 8.319, 21.968], [1.728, 3.07, 21.966], [10.477, 5.656, 23.066], [8.227, 0.321, 19.038], [4.88, 6.981, 17.935], [4.396, 0.94, 14.126], [5.225, 3.069, 21.97], [6.974, 1.661, 21.485], [5.87, 9.345, 13.558], [7.053, 2.515, 17.617], [3.857, 8.697, 17.801], [10.229, 7.039, 12.63], [10.24, 6.578, 14.846], [9.776, 9.432, 15.446], [7.81, 5.478, 15.352], [4.963, 5.439, 16.415], [2.81, 8.737, 13.33], [8.574, 7.878, 19.798], [6.87, 1.561, 16.073], [9.53, 5.741, 16.213], [8.201, 9.372, 17.132], [7.064, 6.973, 19.725], [3.557, 9.874, 12.268], [3.108, 0.28, 16.627], [0.494, 8.098, 15.315], [2.796, 6.191, 15.262], [4.555, 9.498, 16.267]]}, "run_times": ["melt and quench of 2 cells with the learned potential PET-MAD, 64 runs (163 atoms): 1,989 to 5,285 s each on 4 vCPUs (AMD EPYC, Intel Xeon).", "r²SCAN relaxation, 127 runs (163 atoms): 100 to 832 s each on 16 vCPUs (AMD EPYC, Intel Xeon).", "HSE06 single point, 4 runs (163 atoms): 403 to 799 s each on 16 vCPUs (AMD EPYC, Intel Xeon)."]}